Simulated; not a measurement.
{"material": "amorphous SiO₂/largely crystalline HfO₂ with an oxide layer of 75% Be and 25% Sr", "family": "dipole layers between amorphous silica and largely crystalline hafnia", "design": {"dopant": "Be", "codopant": "Sr", "share": 25}, "added_cations_1e14_per_cm2": {"Be": 5.44, "Sr": 1.81}, "method": "Learned potentials made this structure. NEP89 quenched the two films, and PET-MAD relaxed them, and then, with every mass set to 25 u, melted the middle of the stack at 5000 K, held it at 3200 K for 4.5 ps, cooled it to 1400 K in 9 ps and then to 100 K, and relaxed it. r²SCAN at 500 eV (PAW, Γ point, dipole correction) then relaxed it for up to 12 steps, towards 0.12 eV/Å. Atoms tagged 0 stayed where the potentials put them, and those tagged 2 moved as one body. The undoped stacks' and crystalline oxides' values were calculated beforehand in the DFT code, with the same PAW files. A threshold shift is the vacuum step of a blank, which is the same stack with a layer of HfO₂, less this stack's.", "check_against_measurements": "This method missed its check: for six elements, differences between mean shifts were 0.32 V off, where 0.25 was allowed and predicting no change gives 0.44. That supports a large change's direction, and not its size. The other quantities are unchecked. No measured shift was compared for Be. Measured with Sr alone, in other stacks: the most negative of five caps of unknown dose (Kirsch et al., Applied Physics Letters, 2008), whose shifts were 0.25 to 0.6 V in size (Sivasubramani et al., VLSI Symposium 2007).", "limits": "There is no silicon channel, gate metal or fixed charge, and the layer was put at the interface by hand. The potentials have no explicit long-range electrostatics. PET-MAD's energies favour large dipoles more than r²SCAN's do, so it probably exaggerates differences between layers. The slab's free faces can set its gap. The melt's height is fixed by an assumed volume for each oxide, which the added thickness mostly repeats.", "note": "This is one small glass. Its step scatters from glass to glass by 0.6 to 1.2 V, depending on the layer, so only the mean of many is a prediction. A state's shares are as the DFT code divides it among the atoms, and another division would give other shares.", "zero_of_the_shifts": "The blank only adds HfO₂ to HfO₂, which should shift nothing, yet its vacuum step lies 0.26 ± 0.05 V from that of the stack with no layer, for an unknown cause. So the zero of these shifts is unsure by about that much, and those from the blank were mostly more negative than the measured ones.", "threshold_shift_of_all_cells_V": {"mean": -0.321, "standard_error": 0.072, "cells": 128, "mean_from_the_stack_with_no_layer": -0.056}, "r2SCAN": {"vacuum_step_hafnia_less_silica_eV": -1.43, "slab_gap_eV": 4.137, "highest_filled_state_shares": {"O": 0.92, "Si": 0.0, "Hf": 0.06, "Sr": 0.0, "Be": 0.01}, "lowest_empty_state_shares": {"O": 0.44, "Si": 0.0, "Hf": 0.54, "Sr": 0.0, "Be": 0.01}, "threshold_shift_V": 0.696, "largest_force_left_eV_per_angstrom": 0.053, "dopants": {"Be": {"effective_coordination_number": 3.24, "oxygen_bond_angstrom": 1.586, "share_of_its_oxygens_on_Si": 0.42, "share_of_its_oxygens_on_Hf": 0.74}, "Sr": {"effective_coordination_number": 5.12, "oxygen_bond_angstrom": 2.532, "share_of_its_oxygens_on_Si": 0.55, "share_of_its_oxygens_on_Hf": 0.73}}, "Si_O_Si_bridges": 40, "oxygens_on_one_Si": 16, "O_O_bonds": 0}, "structure_from_the_learned_potentials": {"cell_angstrom": [10.5, 10.5, 28.0], "elements": "O O Si O O O O O O O Si O O O Si Si O O Si Si O O Si Si O O Si O Si Si O Si Si Si Si Si O Si Si O Si O Si O O O O O Si O O O O O O Si O O O O O O O Si O O Si O O O O O O Hf Hf Hf O O O Hf O O O O O Hf O O O Hf Hf Hf O O O Hf O O O O O Hf O O O O O O O Hf O O O O Hf O Hf O O Hf Hf O O O Hf O O O O O Hf O Hf Hf Hf Hf O Hf O O O Hf O Hf Sr O Be Be O O Be Be O O Sr O O Be Be O", "tags": "1010001011010010111101101000001110001111111110101111000010000010000101112211222121112211111212222121121221212212111112122111222222211112111222211111111111111111", "positions_angstrom": [[7.928, 2.229, 10.282], [10.096, 2.97, 6.068], [10.399, 9.626, 10.65], [10.276, 7.886, 8.191], [8.275, 9.634, 7.548], [0.673, 5.413, 7.31], [8.087, 4.831, 10.375], [6.567, 9.819, 5.403], [10.127, 3.456, 11.113], [0.54, 8.905, 11.936], [7.968, 6.648, 6.417], [5.086, 8.423, 12.036], [10.433, 0.871, 7.613], [6.603, 4.826, 8.409], [8.079, 8.2, 14.686], [10.237, 1.318, 6.058], [6.47, 4.981, 13.646], [4.153, 3.793, 12.918], [4.858, 3.014, 11.685], [2.2, 5.581, 10.708], [8.426, 7.992, 5.561], [0.521, 3.493, 13.492], [4.974, 4.599, 14.099], [3.906, 7.888, 7.967], [1.16, 6.347, 9.753], [9.047, 0.356, 5.434], [1.273, 0.52, 8.444], [5.052, 3.951, 6.588], [8.095, 9.594, 5.935], [8.754, 8.41, 8.5], [8.075, 6.576, 14.928], [4.717, 7.488, 10.776], [3.083, 2.709, 9.628], [2.573, 0.771, 5.904], [4.541, 2.48, 7.038], [5.128, 10.182, 6.068], [6.995, 10.356, 11.44], [8.07, 5.155, 14.114], [7.373, 1.381, 11.583], [8.347, 1.722, 12.889], [6.55, 5.126, 9.996], [3.493, 6.467, 11.138], [3.754, 2.582, 15.849], [2.683, 4.258, 9.873], [1.408, 5.28, 12.089], [2.347, 10.496, 7.34], [9.673, 8.564, 14.55], [4.578, 6.407, 7.818], [8.953, 3.51, 9.98], [0.519, 0.49, 13.815], [6.051, 6.606, 10.405], [5.519, 4.081, 10.689], [7.896, 7.128, 7.986], [5.435, 1.147, 6.75], [3.135, 2.264, 6.242], [9.962, 4.317, 7.03], [6.018, 2.073, 12.273], [4.354, 2.448, 8.645], [2.32, 7.533, 7.728], [6.473, 6.124, 6.06], [8.878, 5.3, 6.307], [1.109, 0.936, 5.223], [4.231, 8.357, 9.485], [0.96, 6.769, 8.204], [9.624, 3.639, 8.477], [4.681, 8.892, 6.954], [5.628, 5.337, 7.211], [1.798, 1.871, 9.17], [3.78, 10.468, 5.144], [10.099, 0.66, 11.057], [9.095, 5.192, 12.926], [1.044, 9.824, 9.49], [5.821, 5.66, 20.845], [7.076, 2.158, 22.426], [10.265, 1.884, 12.577], [5.725, 2.006, 18.722], [8.544, 5.662, 21.032], [5.822, 2.159, 20.844], [5.784, 0.41, 22.801], [0.914, 5.674, 18.739], [5.782, 7.415, 22.801], [10.073, 8.845, 17.127], [8.284, 4.004, 15.254], [10.01, 5.675, 17.272], [0.529, 3.911, 22.793], [9.66, 7.411, 21.319], [0.986, 6.277, 14.814], [7.394, 5.632, 17.836], [7.276, 2.632, 17.581], [3.846, 0.067, 17.205], [0.219, 10.267, 15.726], [7.078, 9.157, 22.426], [10.182, 0.381, 19.162], [3.296, 2.162, 21.041], [5.824, 9.156, 20.843], [9.659, 3.911, 21.318], [0.53, 0.41, 22.794], [4.576, 7.376, 19.266], [8.546, 9.16, 21.033], [4.989, 3.865, 19.245], [8.88, 0.484, 15.93], [4.408, 7.414, 21.331], [7.139, 0.421, 19.259], [8.226, 7.409, 22.849], [2.971, 3.911, 22.853], [9.932, 7.417, 19.215], [5.783, 3.913, 22.802], [2.485, 3.474, 15.494], [8.223, 3.911, 22.845], [1.821, 9.16, 22.426], [9.754, 3.802, 19.181], [0.529, 7.411, 22.794], [4.368, 0.437, 19.157], [7.502, 8.526, 18.648], [5.477, 5.694, 18.607], [3.71, 1.023, 15.336], [0.629, 2.338, 18.68], [0.572, 5.655, 20.837], [7.61, 8.538, 16.221], [1.822, 5.658, 22.425], [7.078, 5.661, 22.426], [1.972, 7.394, 18.438], [1.636, 0.05, 17.356], [4.069, 2.29, 17.414], [9.659, 0.412, 21.32], [3.294, 9.163, 21.041], [2.97, 0.411, 22.856], [3.295, 5.662, 21.039], [0.569, 2.159, 20.839], [8.225, 0.409, 22.848], [4.41, 0.412, 21.332], [10.236, 2.54, 16.97], [8.615, 7.217, 17.572], [0.742, 9.104, 18.727], [7.721, 10.264, 17.431], [4.41, 3.913, 21.329], [4.207, 6.035, 17.229], [1.949, 4.811, 14.111], [5.951, 0.355, 16.853], [0.571, 9.156, 20.839], [8.542, 2.16, 21.032], [1.823, 2.16, 22.425], [2.968, 7.411, 22.854], [8.783, 3.894, 17.227], [6.961, 1.832, 14.917], [1.54, 8.883, 14.547], [3.636, 7.396, 17.873], [0.529, 7.68, 14.615], [9.022, 8.921, 10.027], [3.892, 5.757, 14.331], [10.382, 4.563, 12.32], [6.942, 9.449, 19.751], [1.823, 3.937, 18.661], [3.657, 2.15, 11.043], [3.975, 8.135, 14.497], [3.821, 8.671, 16.877], [7.046, 8.83, 13.666], [6.449, 9.198, 12.271], [0.889, 9.544, 13.247], [5.084, 3.436, 15.266]]}, "structure_after_r2SCAN": {"cell_angstrom": [10.5, 10.5, 28.0], "elements": "O O Si O O O O O O O Si O O O Si Si O O Si Si O O Si Si O O Si O Si Si O Si Si Si Si Si O Si Si O Si O Si O O O O O Si O O O O O O Si O O O O O O O Si O O Si O O O O O O Hf Hf Hf O O O Hf O O O O O Hf O O O Hf Hf Hf O O O Hf O O O O O Hf O O O O O O O Hf O O O O Hf O Hf O O Hf Hf O O O Hf O O O O O Hf O Hf Hf Hf Hf O Hf O O O Hf O Hf Sr O Be Be O O Be Be O O Sr O O Be Be O", "tags": "1010001011010010111101101000001110001111111110101111000010000010000101112211222121112211111212222121121221212212111112122111222222211112111222211111111111111111", "positions_angstrom": [[7.973, 2.257, 10.308], [10.096, 2.97, 6.068], [10.405, 9.626, 10.648], [10.276, 7.886, 8.191], [8.275, 9.634, 7.548], [0.673, 5.413, 7.31], [8.129, 4.863, 10.366], [6.567, 9.819, 5.403], [10.185, 3.48, 11.108], [0.569, 8.915, 11.929], [7.968, 6.648, 6.417], [5.161, 8.432, 12.024], [10.433, 0.871, 7.613], [6.603, 4.826, 8.409], [8.185, 8.233, 14.695], [10.237, 1.318, 6.058], [6.568, 5.012, 13.653], [4.229, 3.821, 12.944], [4.916, 3.035, 11.703], [2.242, 5.595, 10.697], [8.426, 7.992, 5.561], [0.621, 3.492, 13.483], [5.063, 4.651, 14.105], [3.906, 7.888, 7.967], [1.181, 6.344, 9.75], [9.047, 0.356, 5.434], [1.273, 0.52, 8.444], [5.052, 3.951, 6.588], [8.095, 9.594, 5.935], [8.754, 8.41, 8.5], [8.174, 6.616, 14.924], [4.765, 7.507, 10.763], [3.105, 2.703, 9.65], [2.573, 0.771, 5.904], [4.541, 2.48, 7.038], [5.128, 10.182, 6.068], [7.06, 10.382, 11.471], [8.168, 5.192, 14.12], [7.436, 1.407, 11.612], [8.425, 1.749, 12.909], [6.588, 5.143, 9.993], [3.544, 6.478, 11.109], [3.876, 2.656, 15.886], [2.708, 4.255, 9.881], [1.48, 5.299, 12.093], [2.347, 10.496, 7.34], [9.781, 8.598, 14.567], [4.578, 6.407, 7.818], [8.992, 3.533, 9.994], [0.61, 0.508, 13.788], [6.096, 6.629, 10.382], [5.564, 4.102, 10.7], [7.896, 7.128, 7.986], [5.435, 1.147, 6.75], [3.135, 2.264, 6.242], [9.962, 4.317, 7.03], [6.084, 2.107, 12.297], [4.354, 2.448, 8.645], [2.32, 7.533, 7.728], [6.473, 6.124, 6.06], [8.878, 5.3, 6.307], [1.109, 0.936, 5.223], [4.257, 8.374, 9.477], [0.96, 6.769, 8.204], [9.624, 3.639, 8.477], [4.681, 8.892, 6.954], [5.628, 5.337, 7.211], [1.822, 1.851, 9.2], [3.78, 10.468, 5.144], [10.105, 0.664, 11.049], [9.186, 5.201, 12.927], [1.04, 9.818, 9.479], [6.026, 5.756, 20.879], [7.28, 2.254, 22.46], [10.339, 1.893, 12.557], [5.888, 2.104, 18.747], [8.749, 5.758, 21.066], [6.026, 2.254, 20.878], [5.988, 0.505, 22.835], [1.078, 5.782, 18.761], [5.987, 7.511, 22.835], [10.197, 8.94, 17.159], [8.401, 4.068, 15.282], [10.168, 5.772, 17.302], [0.734, 4.006, 22.827], [9.865, 7.506, 21.353], [1.054, 6.293, 14.805], [7.563, 5.717, 17.869], [7.426, 2.736, 17.607], [4.025, 0.136, 17.221], [0.364, 10.298, 15.715], [7.283, 9.253, 22.46], [10.387, 0.486, 19.194], [3.501, 2.257, 21.074], [6.029, 9.251, 20.877], [9.863, 4.006, 21.352], [0.734, 0.506, 22.828], [4.752, 7.467, 19.294], [8.75, 9.255, 21.066], [5.159, 3.958, 19.277], [9.043, 0.559, 15.936], [4.613, 7.509, 21.365], [7.309, 0.508, 19.263], [8.43, 7.504, 22.883], [3.175, 4.006, 22.887], [10.11, 7.507, 19.244], [5.987, 4.008, 22.835], [2.594, 3.524, 15.522], [8.428, 4.006, 22.879], [2.025, 9.255, 22.46], [9.913, 3.914, 19.219], [0.733, 7.506, 22.828], [4.545, 0.522, 19.178], [7.666, 8.606, 18.681], [5.643, 5.785, 18.629], [3.848, 1.098, 15.369], [0.775, 2.457, 18.709], [0.776, 5.75, 20.871], [7.749, 8.599, 16.233], [2.027, 5.754, 22.459], [7.282, 5.756, 22.46], [2.144, 7.498, 18.454], [1.805, 0.063, 17.338], [4.214, 2.37, 17.446], [9.864, 0.507, 21.354], [3.498, 9.259, 21.074], [3.174, 0.507, 22.89], [3.499, 5.758, 21.073], [0.773, 2.254, 20.872], [8.43, 0.505, 22.882], [4.614, 0.507, 21.366], [10.377, 2.65, 17.008], [8.776, 7.306, 17.607], [0.906, 9.193, 18.742], [7.89, 10.33, 17.439], [4.615, 4.009, 21.363], [4.381, 6.119, 17.251], [2.028, 4.831, 14.114], [6.122, 0.441, 16.863], [0.775, 9.251, 20.872], [8.746, 2.255, 21.066], [2.027, 2.256, 22.459], [3.173, 7.506, 22.888], [8.927, 4.003, 17.256], [7.094, 1.925, 14.96], [1.651, 8.896, 14.513], [3.82, 7.485, 17.906], [0.63, 7.704, 14.589], [9.025, 8.919, 10.028], [3.975, 5.807, 14.322], [10.47, 4.562, 12.332], [7.084, 9.547, 19.752], [1.974, 4.05, 18.675], [3.705, 2.174, 11.068], [4.102, 8.178, 14.516], [4.021, 8.742, 16.895], [7.142, 8.843, 13.67], [6.523, 9.208, 12.279], [0.96, 9.559, 13.229], [5.192, 3.51, 15.287]]}, "run_times": ["melt and quench of 2 cells with the learned potential PET-MAD, 64 runs (160 atoms): 2,404 to 5,234 s each on 4 vCPUs (AMD EPYC, Intel Xeon).", "r²SCAN relaxation, 128 runs (160 atoms): 104 to 851 s each on 16 vCPUs (AMD EPYC, Intel Xeon).", "HSE06 single point, 4 runs (160 atoms): 372 to 573 s each on 16 vCPUs (AMD EPYC, Intel Xeon)."]}